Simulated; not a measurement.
{"formula": "MnTiS4", "space_group": "P2/m", "property": "Bader charges", "method": {"name": "r²SCAN+rVV10, with Bader's analysis of the density", "program": "our DFT code", "known_error": "In our tests on over 100 crystals, our DFT code's and VASP's mean charges of an element differed by 0.01 e in the median, and by about 0.3 e at most, in perchlorates, where our DFT code's match a calculation with all the electrons."}, "notes": ["Sites are numbered by element in the order of the structure's list, and are given only where an element's atoms differ by 0.05 e or more.", "A Bader charge is not an oxidation state: in a salt it's usually smaller, and in an alloy it also counts how the atoms share the space.", "Our own script averages the atoms' charges, and gives any maximum of the density on a bond between two like atoms of a non-metal or metalloid to those atoms.", "The remaining notes are on the crystal's structure and ground state.", "r²SCAN+rVV10 can choose the wrong magnetic order, or give one to a crystal that really has none."], "caution": "The crystal's structure or ground state is in some doubt; see the notes after the results.", "structure": {"cell": {"a": 5.798, "b": 3.379, "c": 5.728, "beta": 90.51}, "sites": [["Mn", "1a", 0, 0, 0], ["Ti", "1e", 0.5, 0.5, 0], ["S", "2m", 0.3246, 0, 0.7556], ["S", "2n", 0.1581, 0.5, 0.2361]], "relaxed_in": "r²SCAN+rVV10", "starting_structure": "a calculated one from the Alexandria database"}, "values": {"mean_charges_e": {"Mn": 1.32, "Ti": 1.86, "S": -0.8}, "charges_of_unlike_sites_e": {"S1": -0.84, "S2": -0.75}, "mean_basin_volumes_Å3": {"Mn": 9.0, "Ti": 8.6, "S": 23.7}}, "ground_state": {"method": "r²SCAN+rVV10", "program": "our DFT code", "energy_above_hull_meV_per_atom": 26, "magnetic_order": "antiferromagnetic"}, "notes_on_the_results": {"notes": ["The remaining notes are on the crystal's structure and ground state.", "Calculated moments can open a gap as narrow as this crystal's in one that is really a metal, as r²SCAN's do in TaSe₂, though a real gap may also be wider."]}, "run_times": {"this_property": ["Our DFT code, r²SCAN+rVV10 single point with Bader charges (12 atoms, 360 k-points, spin-polarised): 32 s on 16 vCPUs (AMD EPYC)."]}}